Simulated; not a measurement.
{"formula": "Ti2CrMn5B2", "space_group": "P4/mbm", "property": "plasma frequency and Fermi velocity", "method": {"name": "r²SCAN", "program": "The DFT code and BoltzTraP2 26.3.1", "known_error": "In our tests on 28 metals, its plasma frequencies missed the measured ones by 13% in the median and were mostly too high, most of all in the magnets Fe and FeSn, at 1.7 and 2.6 times the measured."}, "notes": ["BoltzTraP2 interpolated the bands from 240 irreducible k-points. The sums over the Fermi surface are at 300 K, without spin–orbit coupling. The plasma frequency is Drude's, unscreened. All electrons are taken to have one mean free path λ, which isn't calculated. Correlations that make electrons heavier are left out.", "These are the figures of the magnetic order that is given, and can change much with that order.", "The remaining notes are on the crystal's structure and ground state.", "r²SCAN puts the magnetic metals Cr, Fe and Co too low in energy beside many of their compounds, so one that has been made can seem unstable, most of all where that element is among its competing phases.", "r²SCAN can give a metal moments that are too large, or that the real one lacks, and can choose the wrong order."], "structure": {"cell": {"a": 8.684, "c": 3.005}, "sites": [["Ti", "4g", 0.1681, 0.6681, 0], ["Cr", "2a", 0, 0, 0], ["Mn", "2c", 0, 0.5, 0.5], ["Mn", "8j", 0.0692, 0.2134, 0.5], ["B", "4g", 0.3772, 0.8772, 0]], "relaxed_in": "r²SCAN", "starting_structure": "a calculated one from the Alexandria database"}, "values": {"plasma_frequency_eV": 2.56, "rms_fermi_velocity_1e5_m_per_s": 2.28, "resistivity_times_mean_free_path_1e-16_ohm_m2": 20.4, "lowest_plasma_frequency_eV": 1.53, "highest_plasma_frequency_eV": 3.88, "resistivity_times_mean_free_path_along_best_axis_1e-16_ohm_m2": 10.2, "resistivity_times_mean_free_path_along_worst_axis_1e-16_ohm_m2": 40.7, "spin_polarisation_of_current_percent": 23}, "ground_state": {"method": "r²SCAN", "program": "dft", "energy_above_hull_meV_per_atom": 72, "magnetic_order": "ferrimagnetic"}, "notes_on_the_results": {"notes": ["The plasma frequency is 1.53 eV in the ab plane and 3.88 along c, with a root mean square of 2.56.", "The resistivity times λ is 40.7 × 10⁻¹⁶ Ω m² in the ab plane and 10.2 along c, with a harmonic mean of 20.4.", "The mean plasma frequency is 2.01 eV for the majority spin and 1.59 eV for the minority spin, which add in squares. In these sums the two spins have 0.17 and 0.38 states per eV and atom, with root-mean-square velocities of 3.25 and 1.69 × 10⁵ m/s. With one relaxation time, the current's spin polarisation is 23%, in favour of the majority spin."]}, "run_times": {"this_property": ["r²SCAN single point with band energies, 5 runs (20 atoms, 400 k-points, spin-polarised): from 30 s (bands at 50 k-points) to 64 s (bands at 320 k-points) on 16 vCPUs (AMD EPYC), summing to 3.6 min.", "BoltzTraP2, band interpolation and Boltzmann transport, 3 runs (20 atoms): from 6 s (22 bands, 50 irreducible k-points) to 9 s (23 bands, 240 irreducible k-points) on 4 vCPUs (AMD EPYC), summing to 21 s.", "Together these used 59 vCPU-minutes."]}}